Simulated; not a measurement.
{"material": "amorphous Si₂Ta₂O₉ on Si", "family": "amorphous insulators on silicon, germanium and other cubic channels", "design": {"channel": "Si", "host": "Ta", "guest": "Si", "share": 0.5, "nitrogen": 0}, "what": "one periodic stack of amorphous Si₂Ta₂O₉ and Si(001), with two interfaces", "formula": "Ta18O97Si106", "method": "A stack is periodic, with two abrupt interfaces on Si(001), and has no native oxide, interlayer, hydrogen or fixed charge. The insulator has just enough extra anions to take the electrons of the faces' cut bonds. The insulator was melted and quenched between the faces by the learned potential PET-MAD, with every mass set to 25 u, under restraints that keep the channel whole, its back bonds free of anions, the anions apart and the film unpolarised. Then r²SCAN relaxed it for up to about eight steps at one k-point, with the channel's inner planes held, and lined up the two sides by the potentials at their atoms. The insulator's edges are medians over 6 cells of the glass alone, which PET-MAD quenched and r²SCAN relaxed. They are from PBE0 with 1/ε∞ of exact exchange, in one snapshot of PET-MAD's zero-point and 300 K vibrations. The channel's edges are HSE06's at r²SCAN's lattice, with the valence edge raised as spin–orbit coupling raises r²SCAN's. The code is our DFT code, but for the channel's lattice and spin–orbit shift and the glass's ε∞, which are VASP's.", "check_against_measurements": {"summary": "This method failed its check, against internal photoemission from one group on 12 channels and photoemission from seven groups on silicon. Between channels, a change in the insulator's conduction edge over the channel's valence edge was 0.68 eV off (root mean square), where 0.5 was allowed and predicting no change gives 0.70. A change of insulator was 0.69 eV off for electrons, against 0.64, and 0.87 for holes, against 0.92. Without silica, both were about twice as far off as predicting no change. Against internal photoemission, the conduction edges of insulators other than silica lay 0.5 eV too low on silicon, on average, and 0.5 eV too high on germanium. Barriers for holes were 0.7 eV too high on average, and Al₂O₃'s and HfO₂'s on silicon 0.9 to 2.3 eV too high. Nine of the alloy channels weren't compared, SiGe among them. The channel's gap, which the barrier for electrons subtracts, is unchecked, as are the density, the permittivity and the bonds.", "properties": {}}, "caveats": ["The potential feels no long-range field, and it sets where the ions near the interface end up, and so the interface's dipole. Melting eight pairs again in r²SCAN moved their mean barriers by up to 0.7 eV, and the standard errors leave that out.", "A stack has a gap if r²SCAN gives it over 0.3 eV at its one k-point. The others are averaged in, and the mean is unsound if they are the majority.", "By our own rule, a cell is partly crystallised if its cations' strongest Bragg peak is over half a perfect crystal's. Glassy ones have 0.15 to 0.4 of it, and some lie between.", "The hybrid's gaps of these glasses can miss those of real films by about 2 eV either way. Silica's is 9.9 eV against a measured 8.9 (Afanas'ev and Stesmans, 2000)."], "against_photoemission": "This very pair wasn't compared. In the check's Si₀.₆Hf₀.₄O₂ on Si, the insulator's conduction edge over the channel's valence edge is 0.28 eV above one group's measured value, and the barrier for holes is 1.22 eV above one group's measured value. In the check's SiO₂ on Si, the insulator's conduction edge over the channel's valence edge is 0.11 eV below the median of 3 series of measurements (whose values span 0.2 eV), and the barrier for holes is 1.13 eV above the median of 5 series of measurements (whose values span 0.5 eV). In the check's Ta₂O₅ on Si, the barrier for holes is 0.53 eV above one group's measured value. This design may miss by another amount.", "this_stack": {"electron_barrier_ev": 1.224, "hole_barrier_ev": 4.416, "r2scan_gap_at_one_k_point_ev": 1.089}, "mean_of_all_stacks": {"electron_barrier_ev": 0.954, "hole_barrier_ev": 4.686, "percent_with_a_gap": 60.0}, "partly_crystallised": false, "strongest_bragg_peak_of_the_cations": 0.175, "mean_atom_of_the_channel_faces": {"bonds_to_insulator_anions": 2.062, "bonds_to_insulator_cations": 0.0, "bonds_along_the_face": 0.0, "share_with_under_four_bonds": 0.0}, "largest_force_left_ev_angstrom": 0.531, "quench_ps": 13.8, "structure_from_learned_potential": {"lattice_angstrom": [[10.88, 0.0, 0.0], [0.0, 10.88, 0.0], [0.0, 0.0, 33.695]], "sites_fractional": [["Si", 0.9674, 0.9521, 0.4088], ["Si", 0.2463, 0.293, 0.424], ["Si", 0.9762, 0.4757, 0.4014], ["Si", 0.2737, 0.7733, 0.4024], ["Si", 0.4655, 0.9918, 0.4104], ["Si", 0.7725, 0.2603, 0.3939], ["Si", 0.5662, 0.543, 0.4047], ["Si", 0.7553, 0.7585, 0.3954], ["Si", 0.1318, 0.3745, 0.3644], ["Si", 0.359, 0.1402, 0.3709], ["Si", 0.1236, 0.8746, 0.365], ["Si", 0.3916, 0.6274, 0.3672], ["Si", 0.6283, 0.3808, 0.3611], ["Si", 0.8865, 0.1104, 0.3629], ["Si", 0.6163, 0.891, 0.365], ["Si", 0.882, 0.6267, 0.3605], ["Si", 0.0065, 0.2484, 0.3238], ["Si", 0.249, 0.0075, 0.3258], ["Si", 0.0063, 0.7521, 0.3221], ["Si", 0.2568, 0.504, 0.3254], ["Si", 0.4932, 0.2501, 0.3256], ["Si", 0.7491, 0.0014, 0.3229], ["Si", 0.5021, 0.7553, 0.3236], ["Si", 0.7537, 0.502, 0.321], ["Si", 0.125, 0.125, 0.2825], ["Si", 0.375, 0.375, 0.2825], ["Si", 0.125, 0.625, 0.2825], ["Si", 0.375, 0.875, 0.2825], ["Si", 0.625, 0.125, 0.2825], ["Si", 0.875, 0.375, 0.2825], ["Si", 0.625, 0.625, 0.2825], ["Si", 0.875, 0.875, 0.2825], ["Si", 0.0, 0.0, 0.2422], ["Si", 0.25, 0.25, 0.2422], ["Si", 0.0, 0.5, 0.2422], ["Si", 0.25, 0.75, 0.2422], ["Si", 0.5, 0.0, 0.2422], ["Si", 0.75, 0.25, 0.2422], ["Si", 0.5, 0.5, 0.2422], ["Si", 0.75, 0.75, 0.2422], ["Si", 0.125, 0.375, 0.2018], ["Si", 0.375, 0.125, 0.2018], ["Si", 0.125, 0.875, 0.2018], ["Si", 0.375, 0.625, 0.2018], ["Si", 0.625, 0.375, 0.2018], ["Si", 0.875, 0.125, 0.2018], ["Si", 0.625, 0.875, 0.2018], ["Si", 0.875, 0.625, 0.2018], ["Si", 0.0, 0.25, 0.1614], ["Si", 0.25, 0.0, 0.1614], ["Si", 0.0, 0.75, 0.1614], ["Si", 0.25, 0.5, 0.1614], ["Si", 0.5, 0.25, 0.1614], ["Si", 0.75, 0.0, 0.1614], ["Si", 0.5, 0.75, 0.1614], ["Si", 0.75, 0.5, 0.1614], ["Si", 0.125, 0.125, 0.1211], ["Si", 0.375, 0.375, 0.1211], ["Si", 0.125, 0.625, 0.1211], ["Si", 0.375, 0.875, 0.1211], ["Si", 0.625, 0.125, 0.1211], ["Si", 0.875, 0.375, 0.1211], ["Si", 0.625, 0.625, 0.1211], ["Si", 0.875, 0.875, 0.1211], ["Si", 0.9995, 0.9983, 0.0784], ["Si", 0.2556, 0.2425, 0.083], ["Si", 0.0008, 0.4988, 0.0821], ["Si", 0.2472, 0.7545, 0.0794], ["Si", 0.4991, 0.9979, 0.0791], ["Si", 0.7545, 0.2458, 0.0799], ["Si", 0.5029, 0.4993, 0.0826], ["Si", 0.7491, 0.7526, 0.0806], ["Si", 0.1262, 0.3652, 0.0466], ["Si", 0.3749, 0.1253, 0.0389], ["Si", 0.1219, 0.8732, 0.0355], ["Si", 0.3805, 0.6274, 0.0437], ["Si", 0.6243, 0.3716, 0.0427], ["Si", 0.8783, 0.1249, 0.036], ["Si", 0.6196, 0.8685, 0.038], ["Si", 0.8798, 0.627, 0.043], ["Si", 0.0369, 0.2338, 0.9999], ["Si", 0.2344, 0.0202, 0.9976], ["Si", 0.9764, 0.7561, 0.9964], ["Si", 0.2655, 0.4803, 0.0118], ["Si", 0.4761, 0.2792, 0.0015], ["Si", 0.717, 0.0221, 0.0015], ["Si", 0.5242, 0.7093, 0.9981], ["Si", 0.7404, 0.5125, 0.0071], ["Ta", 0.7628, 0.5984, 0.8055], ["Ta", 0.536, 0.5481, 0.725], ["Si", 0.9218, 0.9672, 0.8581], ["O", 0.107, 0.1305, 0.717], ["O", 0.9492, 0.2406, 0.5765], ["O", 0.2784, 0.7528, 0.6725], ["O", 0.777, 0.767, 0.7854], ["O", 0.1473, 0.4753, 0.7662], ["O", 0.3077, 0.4314, 0.429], ["O", 0.0104, 0.8713, 0.8355], ["O", 0.8702, 0.8521, 0.9793], ["O", 0.8455, 0.064, 0.4961], ["O", 0.454, 0.1801, 0.6887], ["Si", 0.7633, 0.3611, 0.8646], ["Si", 0.4213, 0.3152, 0.6734], ["Si", 0.1159, 0.1372, 0.7644], ["Ta", 0.1609, 0.8488, 0.8075], ["O", 0.1023, 0.6826, 0.5321], ["O", 0.1159, 0.2778, 0.4499], ["O", 0.0072, 0.3213, 0.961], ["O", 0.0768, 0.5577, 0.8815], ["O", 0.8208, 0.2782, 0.8294], ["Ta", 0.3967, 0.4625, 0.4783], ["O", 0.9217, 0.553, 0.8085], ["Ta", 0.3235, 0.9132, 0.903], ["O", 0.4257, 0.2979, 0.8684], ["O", 0.7175, 0.8498, 0.6334], ["O", 0.3466, 0.2346, 0.4598], ["Ta", 0.2762, 0.3796, 0.7519], ["O", 0.3166, 0.0531, 0.6157], ["O", 0.9092, 0.9256, 0.9045], ["O", 0.0152, 0.9101, 0.5289], ["O", 0.8713, 0.3964, 0.8966], ["O", 0.6513, 0.2015, 0.5039], ["Si", 0.8731, 0.3536, 0.9426], ["Ta", 0.5785, 0.7423, 0.6327], ["O", 0.5028, 0.0492, 0.4548], ["O", 0.2002, 0.7135, 0.4411], ["O", 0.1634, 0.8422, 0.5915], ["O", 0.5215, 0.4183, 0.6864], ["O", 0.0537, 0.3414, 0.8366], ["Ta", 0.3215, 0.8058, 0.7257], ["O", 0.5763, 0.899, 0.8069], ["O", 0.1849, 0.5501, 0.9786], ["O", 0.2617, 0.8798, 0.8504], ["O", 0.4336, 0.8291, 0.6159], ["Ta", 0.4076, 0.4753, 0.8759], ["O", 0.2372, 0.226, 0.7726], ["O", 0.5781, 0.6609, 0.6839], ["O", 0.1462, 0.6772, 0.8142], ["O", 0.5438, 0.4735, 0.447], ["Si", 0.1273, 0.8246, 0.5443], ["O", 0.0264, 0.9905, 0.4523], ["O", 0.0705, 0.1321, 0.517], ["O", 0.1402, 0.012, 0.7863], ["O", 0.8698, 0.3697, 0.4045], ["O", 0.1923, 0.25, 0.5714], ["O", 0.3081, 0.0842, 0.8884], ["O", 0.2768, 0.4686, 0.8347], ["O", 0.2283, 0.7658, 0.9172], ["O", 0.555, 0.5236, 0.9097], ["O", 0.1333, 0.1269, 0.9853], ["Ta", 0.5646, 0.6939, 0.9006], ["O", 0.6652, 0.6534, 0.4169], ["O", 0.4774, 0.856, 0.8922], ["O", 0.7234, 0.9966, 0.9502], ["O", 0.4581, 0.3487, 0.5158], ["O", 0.0055, 0.4914, 0.4498], ["O", 0.1545, 0.9588, 0.6664], ["Ta", 0.6345, 0.1758, 0.9334], ["Ta", 0.4805, 0.1799, 0.4928], ["O", 0.3655, 0.3823, 0.996], ["O", 0.7927, 0.1765, 0.64], ["O", 0.0152, 0.69, 0.9546], ["Ta", 0.7837, 0.0002, 0.6532], ["O", 0.9896, 0.1956, 0.7805], ["O", 0.6393, 0.0256, 0.6849], ["O", 0.2368, 0.5024, 0.5004], ["O", 0.8924, 0.009, 0.6064], ["O", 0.0386, 0.1624, 0.6438], ["O", 0.296, 0.5074, 0.9144], ["O", 0.8567, 0.8503, 0.4189], ["O", 0.3606, 0.9014, 0.7756], ["O", 0.1698, 0.7987, 0.7481], ["O", 0.4042, 0.3021, 0.6251], ["O", 0.6843, 0.7184, 0.8477], ["O", 0.6042, 0.6289, 0.5982], ["Si", 0.472, 0.991, 0.7909], ["O", 0.2998, 0.962, 0.9585], ["O", 0.9205, 0.994, 0.6879], ["Si", 0.9197, 0.1552, 0.614], ["O", 0.6127, 0.1281, 0.9927], ["O", 0.0562, 0.3739, 0.5206], ["Si", 0.7797, 0.1884, 0.4792], ["Si", 0.0156, 0.3622, 0.4742], ["O", 0.3688, 0.8788, 0.4199], ["Ta", 0.1095, 0.5096, 0.8267], ["O", 0.524, 0.0635, 0.7523], ["Si", 0.0555, 0.0605, 0.6788], ["Si", 0.8076, 0.8766, 0.9357], ["Ta", 0.342, 0.1894, 0.5871], ["Si", 0.4267, 0.1493, 0.8678], ["O", 0.784, 0.9525, 0.8398], ["O", 0.4149, 0.6684, 0.7407], ["O", 0.8104, 0.4631, 0.9677], ["O", 0.7983, 0.2275, 0.9491], ["Ta", 0.1533, 0.6183, 0.9273], ["O", 0.4212, 0.1191, 0.5422], ["O", 0.9703, 0.1076, 0.8545], ["O", 0.2551, 0.8401, 0.5187], ["O", 0.7277, 0.1875, 0.4342], ["O", 0.434, 0.4403, 0.7607], ["O", 0.4495, 0.6382, 0.8583], ["O", 0.6743, 0.5452, 0.7582], ["Si", 0.7052, 0.844, 0.8198], ["Ta", 0.2403, 0.6762, 0.4937], ["O", 0.483, 0.7248, 0.9523], ["O", 0.2933, 0.3569, 0.6962], ["Si", 0.9888, 0.0215, 0.498], ["O", 0.6648, 0.2844, 0.8893], ["O", 0.5127, 0.2793, 0.9534], ["Ta", 0.2717, 0.8782, 0.6329], ["O", 0.4089, 0.94, 0.6956], ["O", 0.5371, 0.0907, 0.8957], ["O", 0.7187, 0.7678, 0.9216], ["O", 0.4387, 0.0939, 0.8232], ["O", 0.7009, 0.4785, 0.8424], ["Si", 0.5071, 0.0514, 0.705], ["O", 0.4124, 0.6381, 0.4884], ["Si", 0.9609, 0.2306, 0.8263], ["O", 0.8817, 0.2958, 0.4809], ["O", 0.6377, 0.6129, 0.9943], ["Si", 0.0629, 0.2501, 0.5458]]}, "structure_after_r2scan": {"lattice_angstrom": [[10.88, 0.0, 0.0], [0.0, 10.88, 0.0], [0.0, 0.0, 33.695]], "sites_fractional": [["Si", 0.9651, 0.9465, 0.4068], ["Si", 0.2309, 0.2963, 0.4097], ["Si", 0.9671, 0.4746, 0.3992], ["Si", 0.2747, 0.7641, 0.4022], ["Si", 0.4672, 0.9826, 0.4102], ["Si", 0.7689, 0.254, 0.3939], ["Si", 0.5616, 0.5366, 0.4076], ["Si", 0.7491, 0.7551, 0.3956], ["Si", 0.1198, 0.3853, 0.3594], ["Si", 0.3578, 0.1381, 0.3735], ["Si", 0.1224, 0.8667, 0.3653], ["Si", 0.3929, 0.6221, 0.3673], ["Si", 0.6237, 0.3771, 0.3629], ["Si", 0.8848, 0.1072, 0.3627], ["Si", 0.6138, 0.8884, 0.3647], ["Si", 0.8744, 0.6266, 0.3601], ["Si", 0.0015, 0.2454, 0.3224], ["Si", 0.2474, 0.0049, 0.3267], ["Si", 0.0031, 0.7488, 0.3218], ["Si", 0.258, 0.5067, 0.3236], ["Si", 0.4905, 0.2484, 0.3262], ["Si", 0.7475, 0.9991, 0.3226], ["Si", 0.5008, 0.7522, 0.3234], ["Si", 0.7491, 0.4975, 0.3214], ["Si", 0.125, 0.125, 0.2825], ["Si", 0.375, 0.375, 0.2825], ["Si", 0.125, 0.625, 0.2825], ["Si", 0.375, 0.875, 0.2825], ["Si", 0.625, 0.125, 0.2825], ["Si", 0.875, 0.375, 0.2825], ["Si", 0.625, 0.625, 0.2825], ["Si", 0.875, 0.875, 0.2825], ["Si", 0.0, 0.0, 0.2422], ["Si", 0.25, 0.25, 0.2422], ["Si", 0.0, 0.5, 0.2422], ["Si", 0.25, 0.75, 0.2422], ["Si", 0.5, 0.0, 0.2422], ["Si", 0.75, 0.25, 0.2422], ["Si", 0.5, 0.5, 0.2422], ["Si", 0.75, 0.75, 0.2422], ["Si", 0.125, 0.375, 0.2018], ["Si", 0.375, 0.125, 0.2018], ["Si", 0.125, 0.875, 0.2018], ["Si", 0.375, 0.625, 0.2018], ["Si", 0.625, 0.375, 0.2018], ["Si", 0.875, 0.125, 0.2018], ["Si", 0.625, 0.875, 0.2018], ["Si", 0.875, 0.625, 0.2018], ["Si", 0.0, 0.25, 0.1614], ["Si", 0.25, 0.0, 0.1614], ["Si", 0.0, 0.75, 0.1614], ["Si", 0.25, 0.5, 0.1614], ["Si", 0.5, 0.25, 0.1614], ["Si", 0.75, 0.0, 0.1614], ["Si", 0.5, 0.75, 0.1614], ["Si", 0.75, 0.5, 0.1614], ["Si", 0.125, 0.125, 0.1211], ["Si", 0.375, 0.375, 0.1211], ["Si", 0.125, 0.625, 0.1211], ["Si", 0.375, 0.875, 0.1211], ["Si", 0.625, 0.125, 0.1211], ["Si", 0.875, 0.375, 0.1211], ["Si", 0.625, 0.625, 0.1211], ["Si", 0.875, 0.875, 0.1211], ["Si", 0.9991, 0.9982, 0.0778], ["Si", 0.254, 0.2449, 0.0819], ["Si", 0.0003, 0.4996, 0.0816], ["Si", 0.248, 0.7537, 0.0788], ["Si", 0.4989, 0.9979, 0.0786], ["Si", 0.7532, 0.2469, 0.0794], ["Si", 0.5016, 0.5003, 0.082], ["Si", 0.7492, 0.753, 0.0799], ["Si", 0.1273, 0.3713, 0.0445], ["Si", 0.3743, 0.1247, 0.0378], ["Si", 0.1214, 0.8722, 0.0342], ["Si", 0.3809, 0.6282, 0.0416], ["Si", 0.6206, 0.3705, 0.0418], ["Si", 0.8779, 0.1267, 0.0351], ["Si", 0.6204, 0.8703, 0.0363], ["Si", 0.8781, 0.6254, 0.0416], ["Si", 0.0372, 0.2358, 0.9996], ["Si", 0.2316, 0.0217, 0.9965], ["Si", 0.9762, 0.7539, 0.9949], ["Si", 0.2702, 0.4805, 0.0083], ["Si", 0.4772, 0.2753, 0.9993], ["Si", 0.7167, 0.0261, 0.9994], ["Si", 0.5263, 0.7111, 0.9964], ["Si", 0.736, 0.5113, 0.0063], ["Ta", 0.7656, 0.6121, 0.8024], ["Ta", 0.5332, 0.5633, 0.7233], ["Si", 0.9202, 0.9765, 0.8557], ["O", 0.094, 0.1446, 0.7146], ["O", 0.9487, 0.2413, 0.5704], ["O", 0.268, 0.7848, 0.6669], ["O", 0.7826, 0.7807, 0.784], ["O", 0.1349, 0.4885, 0.7613], ["O", 0.3175, 0.4059, 0.4277], ["O", 0.0083, 0.8842, 0.8311], ["O", 0.8724, 0.8487, 0.9759], ["O", 0.8514, 0.0529, 0.4952], ["O", 0.4647, 0.2021, 0.6856], ["Si", 0.7648, 0.377, 0.8651], ["Si", 0.4164, 0.336, 0.6727], ["Si", 0.1094, 0.1531, 0.7617], ["Ta", 0.1605, 0.8633, 0.8034], ["O", 0.144, 0.68, 0.5388], ["O", 0.1241, 0.2652, 0.4443], ["O", 0.0069, 0.3229, 0.9604], ["O", 0.0735, 0.5708, 0.8757], ["O", 0.8168, 0.2879, 0.8303], ["Ta", 0.395, 0.4244, 0.4809], ["O", 0.9258, 0.564, 0.8031], ["Ta", 0.3209, 0.9217, 0.9004], ["O", 0.4324, 0.3049, 0.8597], ["O", 0.7282, 0.8488, 0.627], ["O", 0.4114, 0.2422, 0.4658], ["Ta", 0.278, 0.4018, 0.7583], ["O", 0.3406, 0.0874, 0.6134], ["O", 0.9076, 0.9273, 0.9013], ["O", 0.0283, 0.8936, 0.5235], ["O", 0.877, 0.4048, 0.8963], ["O", 0.6671, 0.1999, 0.5066], ["Si", 0.8736, 0.3523, 0.9415], ["Ta", 0.5813, 0.752, 0.6307], ["O", 0.5148, 0.0188, 0.4565], ["O", 0.218, 0.697, 0.442], ["O", 0.1918, 0.8813, 0.5846], ["O", 0.5199, 0.4414, 0.6835], ["O", 0.0501, 0.3541, 0.834], ["Ta", 0.3107, 0.8189, 0.7194], ["O", 0.5765, 0.9081, 0.802], ["O", 0.2059, 0.5493, 0.971], ["O", 0.2572, 0.8974, 0.8475], ["O", 0.4425, 0.8483, 0.616], ["Ta", 0.4108, 0.482, 0.8684], ["O", 0.2288, 0.2416, 0.7706], ["O", 0.5781, 0.685, 0.6834], ["O", 0.1513, 0.6897, 0.811], ["O", 0.5383, 0.4672, 0.45], ["Si", 0.1533, 0.8299, 0.5408], ["O", 0.0285, 0.9871, 0.4493], ["O", 0.0776, 0.1206, 0.5154], ["O", 0.1385, 0.0255, 0.7822], ["O", 0.8637, 0.3664, 0.4034], ["O", 0.1964, 0.2479, 0.5687], ["O", 0.3249, 0.0935, 0.8863], ["O", 0.2775, 0.4662, 0.8203], ["O", 0.2305, 0.7674, 0.9127], ["O", 0.5427, 0.5311, 0.9059], ["O", 0.1311, 0.1285, 0.9836], ["Ta", 0.561, 0.7026, 0.8976], ["O", 0.6606, 0.6496, 0.4178], ["O", 0.4751, 0.864, 0.8896], ["O", 0.7227, 0.9963, 0.9482], ["O", 0.4249, 0.3279, 0.5339], ["O", 0.0107, 0.4817, 0.4464], ["O", 0.1472, 0.9905, 0.6584], ["Ta", 0.6363, 0.1818, 0.9296], ["Ta", 0.5059, 0.1419, 0.4964], ["O", 0.3661, 0.3776, 0.9936], ["O", 0.774, 0.1761, 0.6298], ["O", 0.0189, 0.6859, 0.9533], ["Ta", 0.7799, 0.0027, 0.6472], ["O", 0.9815, 0.2041, 0.7796], ["O", 0.6278, 0.0243, 0.6765], ["O", 0.2384, 0.4872, 0.4936], ["O", 0.8988, 0.0159, 0.6031], ["O", 0.0151, 0.1892, 0.6429], ["O", 0.2864, 0.5043, 0.9022], ["O", 0.8526, 0.8477, 0.418], ["O", 0.3579, 0.9098, 0.771], ["O", 0.1622, 0.8123, 0.7444], ["O", 0.3944, 0.3299, 0.6246], ["O", 0.6789, 0.7308, 0.8442], ["O", 0.5907, 0.63, 0.5984], ["Si", 0.4715, 0.9977, 0.785], ["O", 0.2931, 0.9675, 0.9555], ["O", 0.9115, 0.0075, 0.6838], ["Si", 0.9107, 0.165, 0.609], ["O", 0.6154, 0.1337, 0.9893], ["O", 0.0664, 0.3632, 0.5157], ["Si", 0.7891, 0.1795, 0.4786], ["Si", 0.0266, 0.3509, 0.4695], ["O", 0.3687, 0.8716, 0.4184], ["Ta", 0.1031, 0.5231, 0.8211], ["O", 0.5258, 0.0662, 0.7462], ["Si", 0.0438, 0.081, 0.675], ["Si", 0.8073, 0.878, 0.9333], ["Ta", 0.3619, 0.2287, 0.5787], ["Si", 0.4375, 0.1561, 0.8618], ["O", 0.7818, 0.9654, 0.8374], ["O", 0.3976, 0.6751, 0.7332], ["O", 0.8024, 0.4539, 0.9672], ["O", 0.8042, 0.221, 0.9428], ["Ta", 0.1527, 0.6218, 0.9231], ["O", 0.4367, 0.0966, 0.5448], ["O", 0.9693, 0.1173, 0.8535], ["O", 0.2698, 0.8423, 0.5103], ["O", 0.727, 0.18, 0.4347], ["O", 0.446, 0.4584, 0.7602], ["O", 0.448, 0.6468, 0.8529], ["O", 0.6769, 0.563, 0.7564], ["Si", 0.7042, 0.8564, 0.8172], ["Ta", 0.2652, 0.665, 0.4951], ["O", 0.4856, 0.7314, 0.9499], ["O", 0.3003, 0.3737, 0.7015], ["Si", 0.9959, 0.0107, 0.4958], ["O", 0.6607, 0.312, 0.8909], ["O", 0.5067, 0.2743, 0.9501], ["Ta", 0.2863, 0.9258, 0.6289], ["O", 0.3915, 0.9665, 0.6903], ["O", 0.5578, 0.1023, 0.8863], ["O", 0.7178, 0.7702, 0.9179], ["O", 0.4376, 0.1008, 0.8171], ["O", 0.7099, 0.4971, 0.8423], ["Si", 0.5023, 0.0659, 0.6989], ["O", 0.425, 0.6082, 0.4976], ["Si", 0.9572, 0.2413, 0.8256], ["O", 0.8943, 0.282, 0.4769], ["O", 0.6375, 0.6125, 0.9905], ["Si", 0.0701, 0.2427, 0.5425]]}, "definitions": "The barrier for holes is the channel's valence edge less the insulator's, and that for electrons is the insulator's conduction edge less the channel's. By our own rule, the glass's valence edge passes over one filled level for every 20 anions, which in oxides usually puts it 0.2 to 0.7 eV under the highest, and with nitrogen can put it further. Its conduction edge passes over up to as many empty levels that are spread over fewer than ten atoms.", "run_times": ["r²SCAN and HSE06 on the channel's crystal in our DFT code (8 atoms): 26 s on 16 vCPUs (Intel Xeon).", "melt, quench and vibrations of the glass with PET-MAD, 6 runs (104 atoms): 1,718 to 2,191 s each on 4 vCPUs (AMD EPYC).", "r²SCAN relaxation of the glass in our DFT code, 6 runs (104 atoms): 182 to 539 s each on 16 vCPUs (AMD EPYC, Intel Xeon).", "levels of the glass in our DFT code, once with HSE06 and twice with dielectric-dependent PBE0, 6 runs (104 atoms): 229 to 577 s each on 16 vCPUs (AMD EPYC, Intel Xeon).", "melt and quench of the insulator on the channel with PET-MAD, 10 runs (221 atoms): 618 to 1,160 s each on 16 vCPUs (AMD EPYC, Intel Xeon).", "r²SCAN relaxation of the stack in our DFT code, 10 runs (221 atoms): 90 to 298 s each on 16 vCPUs (AMD EPYC, Intel Xeon)."]}